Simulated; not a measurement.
{"formula": "Rb3Sr2PaSe6", "space_group": "C2/m", "property": "orbital make-up of the electronic states", "method": {"name": "r²SCAN+rVV10, with Löwdin's projections of the states", "program": "our DFT code", "known_error": "In our tests on 61 crystals, our DFT code and VASP agreed within 0.05 eV on a centre and 1 point on a share nine times in ten, but another choice of orbitals often changes a share by 10 to 60% of itself, and typically moves a centre by 0.1 eV, or by 0.3 for an early metal's d and 0.7 for a metal's p."}, "notes": ["Our DFT code projects the states on free atoms' orbitals, made orthogonal by Löwdin's method, and our own script averages over energy, so counts and shares are approximate.", "A shell's centre is the mean energy of the middle 80% of its filled states, over all its element's atoms, and its marks are the means around their 10% and 90% points. Its count includes its share of the bonds, so a formally empty shell has one too.", "Energies are from the valence-band top, and states are counted down to −12 eV, or −17 for Rb 4p, Pa 6d and Se 4p. A shell may have gaps between its marks, so its centre is a mean and needn't be a level. Weight in a distant band can pull a mark far out, and the centre too.", "In reality the 5f states of Pa are much changed by spin–orbit coupling and by correlation, which are left out, so their figures are only a rough guide.", "The shares of the highest filled and the lowest empty state are means over any states that are degenerate with them. Those within 0.3 eV can differ, since a flatter band nearby can outweigh that state.", "The rest of the states lies in shells that aren't named, such as most elements' outer s, or in no orbital, as between the atoms. Most metals' empty p shells aren't projected on, so their neighbours' counts and shares take in part of that weight.", "The empty d shell of Sr is projected on for the shares, and not for the counts.", "The d shells of Sr and Pa are wide enough to take in part of the neighbours' states, so their weight in the filled states can be too high.", "These states are calculated without spin–orbit coupling, which would split Rb 4p and Se 4p.", "The remaining notes are on the crystal's structure and ground state.", "Few compounds of Pa have been made, so a missing competing phase is likelier than usual.", "The gap in r²SCAN+rVV10 is typically 20 to 30% too narrow, by our tests.", "With spin–orbit coupling a gap in r²SCAN+rVV10 is usually too narrow, so it needn't be nearer the real one than the gap without."], "structure": {"cell": {"a": 7.632, "b": 13.194, "c": 8.248, "beta": 107.95}, "sites": [["Rb", "2a", 0, 0, 0], ["Rb", "4g", 0, 0.3256, 0], ["Sr", "4h", 0, 0.1658, 0.5], ["Pa", "2d", 0, 0.5, 0.5], ["Se", "4i", 0.2668, 0, 0.7048], ["Se", "8j", 0.2191, 0.3482, 0.7023]], "relaxed_in": "r²SCAN+rVV10", "starting_structure": "a calculated one from the Alexandria database"}, "values": {"filled_shells": {"Rb 4p": {"electrons_per_atom": 6.0, "centre_eV": -10.1, "lower_mark_eV": -10.5, "upper_mark_eV": -9.9}, "Pa 6d": {"electrons_per_atom": 2.8, "centre_eV": null, "lower_mark_eV": null, "upper_mark_eV": -1.3}, "Pa 5f": {"electrons_per_atom": 1.7, "centre_eV": -0.59, "lower_mark_eV": -1.7, "upper_mark_eV": -0.3}, "Se 4p": {"electrons_per_atom": 5.0, "centre_eV": -1.01, "lower_mark_eV": -2.0, "upper_mark_eV": -0.3}}, "shares_within_0.3_eV_of_the_valence_band_top_percent": {"Se 4p": 89, "Sr 4d": 4, "Pa 5f": 4, "the rest": 3}, "shares_within_0.3_eV_of_the_conduction_band_bottom_percent": {"Pa 5f": 93, "Se 4p": 4, "Sr 4d": 2, "the rest": 2}, "shares_of_the_highest_filled_state_percent": {"Se 4p": 97, "the rest": 3}, "shares_of_the_lowest_empty_state_percent": {"Pa 5f": 97, "Sr 4d": 2, "the rest": 1}}, "ground_state": {"method": "r²SCAN+rVV10", "program": "our DFT code", "energy_above_hull_meV_per_atom": 0, "magnetic_order": "none"}, "notes_on_the_results": {"notes": ["Part of Pa 6d lies far down, among the s bands, which pull its lower mark down to −11.3 eV, and can pull its centre too, which comes out at −3.10 eV, so neither is given as a value.", "The highest energy at which Rb 4p holds most of the states is −9.68 eV, and the next band begins 7.20 eV above that."]}, "run_times": {"this_property": ["Our DFT code, r²SCAN+rVV10 single point with density of states, 2 runs (12 atoms, 4×4×4 k-mesh, 567-point k-mesh for the density of states): 29 to 70 s each on 16 vCPUs.", "Of these, the runs added for the analysis of the shells (methods run: r²SCAN+rVV10) used 19 vCPU-minutes.", "Of these, the runs added for the analysis of the band edges (methods run: r²SCAN+rVV10) used 7.7 vCPU-minutes.", "A calculation may also rest on runs that weren't added for it."]}}